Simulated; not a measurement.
{"material": "amorphous SiO₂/largely crystalline HfO₂ with an oxide layer of 75% Pb and 25% Sc", "family": "dipole layers between amorphous silica and largely crystalline hafnia", "design": {"dopant": "Sc", "codopant": "Pb", "share": 75}, "added_cations_1e14_per_cm2": {"Pb": 5.44, "Sc": 1.81}, "method": "Learned potentials made this structure. NEP89 quenched the two films, and PET-MAD relaxed them, and then, with every mass set to 25 u, melted the middle of the stack at 5000 K, held it at 3200 K for 4.5 ps, cooled it to 1400 K in 9 ps and then to 100 K, and relaxed it. r²SCAN at 500 eV (PAW, Γ point, dipole correction) then relaxed it for up to 12 steps, towards 0.12 eV/Å. Atoms tagged 0 stayed where the potentials put them, and those tagged 2 moved as one body. The undoped stacks' and crystalline oxides' values were calculated beforehand in the DFT code, with the same PAW files. A threshold shift is the vacuum step of a blank, which is the same stack with a layer of HfO₂, less this stack's.", "check_against_measurements": "This method missed its check: for six elements, differences between mean shifts were 0.32 V off, where 0.25 was allowed and predicting no change gives 0.44. That supports a large change's direction, and not its size. The other quantities are unchecked. No measured shift was compared for Pb. Measured with Sc alone, in other stacks: −0.05 V for a whole film of its oxide, with fixed charge taken out (Adachi et al., ECS Transactions 11(4), 157, 2007).", "limits": "There is no silicon channel, gate metal or fixed charge, and the layer was put at the interface by hand. The potentials have no explicit long-range electrostatics. PET-MAD's energies favour large dipoles more than r²SCAN's do, so it probably exaggerates differences between layers. The slab's free faces can set its gap. The melt's height is fixed by an assumed volume for each oxide, which the added thickness mostly repeats.", "note": "This is one small glass. Its step scatters from glass to glass by 0.6 to 1.2 V, depending on the layer, so only the mean of many is a prediction. A state's shares are as the DFT code divides it among the atoms, and another division would give other shares.", "zero_of_the_shifts": "The blank only adds HfO₂ to HfO₂, which should shift nothing, yet its vacuum step lies 0.26 ± 0.05 V from that of the stack with no layer, for an unknown cause. So the zero of these shifts is unsure by about that much, and those from the blank were mostly more negative than the measured ones.", "threshold_shift_of_all_cells_V": {"mean": -0.781, "standard_error": 0.069, "cells": 127, "mean_from_the_stack_with_no_layer": -0.507}, "r2SCAN": {"vacuum_step_hafnia_less_silica_eV": -0.403, "slab_gap_eV": 3.365, "highest_filled_state_shares": {"O": 0.95, "Si": 0.0, "Hf": 0.04, "Pb": 0.0, "Sc": 0.0}, "lowest_empty_state_shares": {"O": 0.4, "Si": 0.01, "Hf": 0.06, "Pb": 0.53, "Sc": 0.0}, "threshold_shift_V": -0.827, "largest_force_left_eV_per_angstrom": 0.066, "dopants": {"Pb": {"effective_coordination_number": 3.52, "oxygen_bond_angstrom": 2.322, "share_of_its_oxygens_on_Si": 0.19, "share_of_its_oxygens_on_Hf": 0.94}, "Sc": {"effective_coordination_number": 6.14, "oxygen_bond_angstrom": 2.154, "share_of_its_oxygens_on_Si": 0.0, "share_of_its_oxygens_on_Hf": 1.0}}, "Si_O_Si_bridges": 46, "oxygens_on_one_Si": 4, "O_O_bonds": 0}, "structure_from_the_learned_potentials": {"cell_angstrom": [10.5, 10.5, 30.0], "elements": "O Si O O Si Si O O O O O Si O Si O Si O O Si O O O O Si Si O Si O Si O Si O O O Si Si O O Si O O O Si O Si O Si Si Si O O O Si Si O O O Si O O O O O O O Si O O O O O O O O O Hf Hf O O O O O O O O Hf O O O O O O O Hf O O O O O O Hf Hf O O O O Hf O Hf Hf O O O Hf Hf O O O O Hf O O O Hf O Hf O O O Hf Hf Hf O Hf O Hf O Hf Hf Hf Hf O O Hf O Pb Sc Sc O O O O Pb Pb O O Pb O Pb Pb O", "tags": "10000011001001100010110110111100101010111001000100110000111000100000101021221112222212211222121221111221111112211112122111212222222222111122111111111111111111111", "positions_angstrom": [[8.507, 9.358, 9.89], [5.124, 1.172, 6.502], [5.323, 3.706, 8.84], [8.865, 1.651, 6.205], [7.66, 2.62, 6.724], [10.136, 1.412, 7.175], [2.188, 1.77, 17.099], [3.616, 0.403, 10.75], [8.237, 4.099, 6.472], [4.528, 6.225, 8.846], [7.658, 1.77, 12.965], [8.641, 9.618, 8.332], [7.549, 8.554, 5.481], [3.011, 1.117, 12.057], [2.313, 2.533, 11.708], [0.167, 6.698, 8.866], [8.772, 8.165, 7.63], [3.753, 8.69, 9.307], [2.867, 9.948, 9.647], [9.89, 0.076, 8.054], [10.207, 3.729, 10.807], [4.092, 1.472, 13.225], [0.75, 8.021, 8.07], [9.616, 7.485, 11.747], [0.704, 10.122, 11.432], [2.434, 0.303, 8.366], [7.302, 8.841, 10.851], [8.011, 7.755, 11.828], [2.828, 4.074, 11.675], [3.273, 4.418, 10.201], [5.025, 7.752, 8.891], [9.002, 6.321, 5.662], [6.075, 1.947, 10.625], [10.246, 2.674, 8.204], [4.356, 2.978, 13.875], [6.013, 2.256, 9.037], [3.373, 3.182, 15.134], [3.163, 4.462, 7.443], [9.974, 2.315, 9.987], [1.599, 4.988, 12.146], [6.894, 10.211, 11.591], [3.552, 1.296, 6.122], [1.809, 5.321, 7.141], [1.76, 0.176, 12.601], [9.44, 5.14, 6.69], [1.423, 5.681, 8.694], [2.34, 0.419, 6.756], [0.018, 4.564, 12.241], [8.935, 7.883, 6.022], [7.305, 10.165, 7.608], [1.581, 9.301, 10.375], [10.224, 3.637, 13.519], [4.047, 4.688, 8.835], [1.264, 8.144, 6.521], [5.156, 1.198, 8.14], [0.493, 4.634, 6.42], [6.15, 8.072, 10.027], [7.33, 1.298, 11.475], [8.541, 1.713, 10.466], [9.471, 5.82, 8.168], [0.996, 1.225, 6.35], [10.416, 8.448, 5.617], [9.808, 6.048, 12.51], [2.024, 6.709, 6.274], [6.22, 2.295, 6.012], [6.49, 9.203, 6.559], [7.465, 2.416, 8.328], [5.609, 8.139, 7.415], [10.224, 7.146, 10.307], [2.268, 9.375, 6.234], [0.332, 1.021, 10.627], [5.518, 10.246, 5.825], [4.366, 5.057, 24.469], [5.448, 1.551, 20.84], [6.851, 10.306, 22.702], [8.326, 3.306, 24.089], [9.311, 6.8, 20.344], [5.466, 8.583, 20.904], [0.097, 10.395, 18.776], [1.601, 3.303, 22.703], [4.368, 8.555, 24.466], [6.848, 3.307, 22.706], [9.573, 3.315, 22.501], [4.369, 1.556, 24.466], [2.925, 8.578, 20.593], [5.736, 5.057, 22.996], [4.326, 10.308, 22.509], [2.649, 10.369, 18.889], [0.156, 6.867, 18.862], [1.601, 6.803, 22.705], [1.926, 1.551, 24.516], [9.621, 1.558, 24.455], [5.355, 10.181, 18.832], [0.487, 5.054, 22.988], [10.446, 3.199, 18.791], [7.18, 8.558, 24.517], [1.926, 5.051, 24.518], [8.14, 1.539, 20.455], [2.083, 4.92, 17.078], [0.165, 1.544, 20.836], [1.423, 1.586, 19.174], [0.49, 8.552, 22.986], [4.322, 6.808, 22.511], [7.906, 10.191, 18.671], [1.832, 8.696, 17.022], [2.976, 5.122, 20.687], [7.726, 2.41, 14.892], [2.692, 6.859, 18.816], [6.674, 8.562, 19.274], [0.491, 1.552, 22.985], [7.181, 1.555, 24.516], [5.843, 3.253, 14.399], [10.26, 8.984, 12.156], [9.294, 10.333, 20.37], [3.498, 3.477, 17.191], [1.926, 8.554, 24.517], [9.627, 2.114, 15.803], [6.85, 6.806, 22.707], [1.603, 10.304, 22.7], [4.012, 3.253, 20.444], [5.165, 4.848, 17.116], [5.484, 4.956, 20.65], [9.619, 5.059, 24.462], [9.151, 3.318, 20.344], [9.621, 8.555, 24.457], [8.327, 6.804, 24.09], [4.321, 3.312, 22.511], [9.574, 6.807, 22.501], [7.179, 5.056, 24.519], [3.072, 3.302, 24.095], [8.327, 10.305, 24.087], [5.738, 1.556, 22.995], [9.577, 10.307, 22.501], [3.073, 10.302, 24.093], [8.165, 8.556, 20.634], [6.623, 5.176, 18.985], [2.869, 1.545, 20.681], [4.027, 6.843, 20.409], [3.073, 6.802, 24.095], [5.739, 8.557, 22.994], [4.071, 10.34, 20.421], [5.352, 6.989, 18.873], [0.142, 5.057, 20.835], [1.444, 8.564, 19.087], [8.132, 5.111, 20.487], [6.132, 5.444, 15.205], [6.599, 1.528, 19.047], [1.478, 5.178, 19.281], [4.883, 2.757, 18.626], [7.612, 3.398, 18.719], [7.827, 6.846, 18.685], [7.152, 1.115, 16.199], [3.122, 6.84, 16.625], [0.999, 2.081, 14.567], [0.193, 8.623, 20.801], [7.855, 4.264, 15.696], [3.381, 10.357, 16.779], [4.05, 4.13, 12.745], [9.838, 4.281, 16.795], [9.013, 10.388, 16.724], [2.496, 3.383, 19.038]]}, "structure_after_r2SCAN": {"cell_angstrom": [10.5, 10.5, 30.0], "elements": "O Si O O Si Si O O O O O Si O Si O Si O O Si O O O O Si Si O Si O Si O Si O O O Si Si O O Si O O O Si O Si O Si Si Si O O O Si Si O O O Si O O O O O O O Si O O O O O O O O O Hf Hf O O O O O O O O Hf O O O O O O O Hf O O O O O O Hf Hf O O O O Hf O Hf Hf O O O Hf Hf O O O O Hf O O O Hf O Hf O O O Hf Hf Hf O Hf O Hf O Hf Hf Hf Hf O O Hf O Pb Sc Sc O O O O Pb Pb O O Pb O Pb Pb O", "tags": "10000011001001100010110110111100101010111001000100110000111000100000101021221112222212211222121221111221111112211112122111212222222222111122111111111111111111111", "positions_angstrom": [[8.484, 9.392, 9.891], [5.124, 1.172, 6.502], [5.323, 3.706, 8.84], [8.865, 1.651, 6.205], [7.66, 2.62, 6.724], [10.136, 1.412, 7.175], [1.534, 2.126, 16.763], [3.583, 0.417, 10.722], [8.237, 4.099, 6.472], [4.528, 6.225, 8.846], [7.426, 1.866, 13.03], [8.641, 9.618, 8.332], [7.549, 8.554, 5.481], [2.95, 1.128, 12.018], [2.219, 2.534, 11.67], [0.167, 6.698, 8.866], [8.772, 8.165, 7.63], [3.753, 8.69, 9.307], [2.851, 9.938, 9.642], [9.89, 0.076, 8.054], [10.164, 3.733, 10.834], [4.041, 1.509, 13.155], [0.75, 8.021, 8.07], [9.585, 7.494, 11.737], [0.683, 10.107, 11.407], [2.434, 0.303, 8.366], [7.282, 8.879, 10.855], [7.985, 7.779, 11.816], [2.732, 4.074, 11.592], [3.185, 4.367, 10.117], [5.025, 7.752, 8.891], [9.002, 6.321, 5.662], [6.027, 1.941, 10.613], [10.246, 2.674, 8.204], [4.127, 3.035, 13.781], [6.013, 2.256, 9.037], [2.963, 3.216, 14.866], [3.163, 4.462, 7.443], [9.931, 2.317, 10.024], [1.548, 5.044, 12.051], [6.881, 10.232, 11.625], [3.552, 1.296, 6.122], [1.809, 5.321, 7.141], [1.756, 0.134, 12.552], [9.44, 5.14, 6.69], [1.423, 5.681, 8.694], [2.34, 0.419, 6.756], [-0.011, 4.599, 12.253], [8.935, 7.883, 6.022], [7.305, 10.165, 7.608], [1.548, 9.29, 10.335], [10.241, 3.738, 13.572], [4.047, 4.688, 8.835], [1.264, 8.144, 6.521], [5.156, 1.198, 8.14], [0.493, 4.634, 6.42], [6.14, 8.094, 10.026], [7.249, 1.344, 11.534], [8.496, 1.757, 10.561], [9.471, 5.82, 8.168], [0.996, 1.225, 6.35], [10.416, 8.448, 5.617], [9.779, 6.081, 12.517], [2.024, 6.709, 6.274], [6.22, 2.295, 6.012], [6.49, 9.203, 6.559], [7.465, 2.416, 8.328], [5.609, 8.139, 7.415], [10.181, 7.144, 10.292], [2.268, 9.375, 6.234], [0.277, 1.002, 10.617], [5.518, 10.246, 5.825], [3.723, 5.369, 24.141], [4.818, 1.842, 20.508], [6.207, 10.618, 22.374], [7.682, 3.619, 23.761], [8.709, 7.116, 20.017], [4.828, 8.887, 20.582], [-0.539, 10.711, 18.398], [0.957, 3.615, 22.375], [3.725, 8.867, 24.138], [6.204, 3.62, 22.378], [8.93, 3.627, 22.173], [3.725, 1.868, 24.138], [2.311, 8.897, 20.255], [5.092, 5.369, 22.668], [3.682, 10.62, 22.181], [2.017, 10.734, 18.589], [-0.443, 7.187, 18.522], [0.957, 7.115, 22.377], [1.283, 1.863, 24.188], [8.977, 1.871, 24.127], [4.708, 10.423, 18.464], [-0.156, 5.366, 22.66], [9.871, 3.597, 18.457], [6.537, 8.87, 24.189], [1.282, 5.363, 24.19], [7.534, 1.823, 20.072], [1.723, 5.284, 16.688], [-0.465, 1.854, 20.483], [0.807, 1.939, 18.861], [-0.153, 8.864, 22.658], [3.679, 7.121, 22.183], [7.313, 10.387, 18.406], [1.418, 8.996, 16.737], [2.354, 5.409, 20.393], [7.363, 2.584, 14.963], [2.076, 7.142, 18.53], [6.06, 8.838, 18.988], [-0.153, 1.865, 22.657], [6.538, 1.868, 24.188], [5.522, 3.39, 14.447], [10.244, 8.975, 12.141], [8.666, 10.619, 20.065], [2.994, 3.748, 16.869], [1.283, 8.867, 24.189], [9.239, 2.172, 15.674], [6.206, 7.118, 22.379], [0.96, 10.616, 22.372], [3.429, 3.53, 20.117], [4.728, 5.084, 16.843], [4.857, 5.264, 20.313], [8.976, 5.371, 24.134], [8.518, 3.63, 19.992], [8.977, 8.867, 24.129], [7.683, 7.117, 23.762], [3.677, 3.624, 22.183], [8.93, 7.12, 22.173], [6.535, 5.368, 24.191], [2.428, 3.614, 23.767], [7.683, 10.617, 23.759], [5.094, 1.868, 22.667], [8.933, 10.619, 22.173], [2.43, 10.615, 23.764], [7.534, 8.835, 20.378], [6.044, 5.495, 18.687], [2.23, 1.884, 20.377], [3.404, 7.136, 20.1], [2.429, 7.114, 23.767], [5.095, 8.869, 22.666], [3.462, 10.677, 20.101], [4.714, 7.283, 18.528], [-0.476, 5.386, 20.512], [0.87, 8.857, 18.764], [7.522, 5.439, 20.183], [5.815, 5.644, 14.995], [6.067, 1.805, 18.565], [0.877, 5.472, 18.996], [4.264, 2.927, 18.264], [6.967, 3.704, 18.474], [7.225, 7.174, 18.372], [6.665, 1.499, 16.404], [2.824, 7.191, 16.418], [0.651, 1.885, 14.55], [-0.42, 8.948, 20.455], [7.59, 4.501, 15.515], [2.956, 10.665, 16.57], [3.985, 4.165, 12.606], [9.736, 4.525, 16.263], [8.556, 10.476, 16.556], [1.933, 3.705, 18.682]]}, "run_times": ["melt and quench of 2 cells with the learned potential PET-MAD, 64 runs (161 atoms): 2,574 to 8,389 s each on 4 vCPUs (AMD EPYC, Intel Xeon).", "r²SCAN relaxation, 128 runs (161 atoms): 114 to 1,259 s each on 16 vCPUs (AMD EPYC, Intel Xeon).", "HSE06 single point, 4 runs (161 atoms): 429 to 962 s each on 16 vCPUs (AMD EPYC, Intel Xeon)."]}